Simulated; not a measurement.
{"formula": "Rb2KCo2F7", "space_group": "Imm2", "property": "relaxed structure and formation energy", "method": {"name": "r²SCAN+U (U = 2.3 eV on Co)", "program": "dft", "known_error": "On oxides and halides with a U in our tests, it missed measured formation enthalpies by 0.03 eV per atom and volumes by 1% on average. Its competing phases and elements may have used any of our builds. Put on one zero, their energies agreed within 0.13 meV per atom in nine of ten, but about one magnetic run in fifty ended in another state."}, "notes": ["A learned potential took the relaxation's first steps, and DFT finished it. No distortion of lower symmetry was looked for, except any that an order of spins or orbitals brings, so the crystal may be unstable against one.", "The hull is built from a list of measured and predicted phases of these elements, in the same method. Most of those were relaxed by a learned potential and then loosely by DFT, which in a few left the potential's cell as it was.", "The energies of the metals with a U, and of O₂, F₂ and Cl₂, each have a shift that is fitted to measured formation enthalpies.", "In our tests on fluorides of Cr and Co, the method favoured the metal's higher valence by about 0.2 eV per metal atom, which bears on the energy above the hull.", "A label such as F1 counts that element's sites, in the structure's order.", "The formation energy is relative to bcc Rb, bcc K, Co's fitted energy and F₂'s fitted energy.", "Our list of phases has no other structure of this formula, so none was compared.", "Its gap is called direct or indirect in the zone of the magnetic cell, which is twice as large as the crystal's primitive cell and folds its bands.", "In our tests on five chlorides and bromides, the gap in r²SCAN with a U was up to 1.5 eV too narrow. We have tested no fluoride, whose gap may be several eV too narrow.", "r²SCAN+U can choose the wrong magnetic order, or give one to a crystal that really has none.", "With a U, an order of the d orbitals can distort a crystal far more than it really does."], "caution": "Some of these results are doubtful; see the notes after them.", "structure": {"cell": {"a": 4.104, "b": 21.818, "c": 4.104}, "sites": [["Rb", "4d", 0, 0.1841, 0], ["K", "2a", 0, 0, 0.0055], ["Co", "4d", 0, 0.407, 0.0014], ["F", "2b", 0, 0.5, 0.9976], ["F", "4d", 0, 0.0911, 0.5021], ["F", "4d", 0, 0.3138, 0.0034], ["F", "4d", 0, 0.4088, 0.5015]], "relaxed_in": "r²SCAN+U (U = 2.3 eV on Co)", "before_relaxation": {"source": "a calculated one from the Alexandria database", "space_group": "I4/mmm", "cell": {"a": 4.171, "c": 22.123}, "sites": [["Rb", "4e", 0, 0, 0.1841], ["K", "2a", 0, 0, 0], ["Co", "4e", 0, 0, 0.4069], ["F", "2b", 0, 0, 0.5], ["F", "4e", 0, 0, 0.3141], ["F", "8g", 0, 0.5, 0.0915]]}}, "values": {"formation_energy_eV_per_atom": -2.732, "energy_above_hull_meV_per_atom": 0, "band_gap_eV": 3.92, "gap_is_direct": true, "least_direct_gap_eV": 3.92, "density_g_per_cm3": 4.16, "volume_Å3_per_atom": 15.31, "magnetic_order": "antiferromagnetic", "kind_of_order_is_decided_in_this_method": true, "net_moment_μB_per_formula_unit": 0.0, "dimensions_of_bonding": 3, "is_polar": false, "nearest_neighbours_Å": {"Co–F": 2.03, "Rb–F": 2.83, "K–F": 2.85}, "neighbours": {"Rb": "9 F at 2.83 to 2.91 Å", "K": "12 F at 2.85 to 2.93 Å [KF₁₂ cuboctahedron]", "Co": "6 F (2 at 2.03 and 4 at 2.05 Å) [CoF₆ octahedron]", "F1": "2 Co at 2.03 Å (179° apart) and 4 K (2 at 2.88 and 2 at 2.93 Å)", "F2 and F4": "2 Co at 2.05 Å (178° apart), 2 K at 2.85 to 2.87 Å and 2 Rb at 2.88 to 2.89 Å", "F3": "1 Co at 2.03 Å and 5 Rb (1 at 2.83, 2 at 2.89 and 2 at 2.91 Å)"}, "shortest_distances_of_other_pairs_Å": {"Rb–Co": 3.51, "K–Co": 3.53}, "lowest_mixture_of_other_formulas": [{"formula": "Rb2CoF4", "space_group": "I4/mmm", "share_of_atoms": 0.583, "formation_energy_eV_per_atom": -2.758, "structure_is_from": "the Materials Project"}, {"formula": "KCoF3", "space_group": "Pm-3m", "share_of_atoms": 0.417, "formation_energy_eV_per_atom": -2.694, "structure_is_from": "the Materials Project"}], "energy_above_that_mixture_meV_per_atom": 0}, "notes_on_the_results": {"notes": ["The crystal's structure is within 0.1 Å of space group I4/mmm.", "The crystal's relaxation began in space group I4/mmm with 12 atoms in the primitive cell, and didn't keep that symmetry.", "Through its 6 F, Co shares corners with 5 Co (Co–F–Co 178 to 179°). That count leaves out Rb and K.", "Occupations of the d shells' natural orbitals, out of 1 for each spin, with U = 2.3 eV on Co: Co, majority 1.00 × 3, 0.99 × 2 and minority 1.00 × 2, 0.09 × 2, 0.03.", "The electrons with a U may settle in several states, and this is the lowest that a search found in this cell. The orbitals with a U have less symmetry than the starting structure, and the atoms were free to follow."]}, "run_times": {"relaxation_and_ground_state": ["The learned potential PET-OMat, first guess at the structure, which DFT may not use (12 atoms): 10 s on 4 vCPUs (AMD EPYC).", "r²SCAN+U single point (12 atoms, 64 k-points, spin-polarised): 30 s on 4 vCPUs (Intel Xeon).", "r²SCAN+U search for the lowest filling of the orbitals, 3 runs (spin-polarised, light settings): from 41 s (24 atoms, 9 k-points) to 5.5 min (12 atoms, 20 k-points) on 4 vCPUs (Intel Xeon), summing to 11 min.", "r²SCAN+U single point, 11 runs: from 12 s (12 atoms, 60 k-points, light settings) to 46 s (12 atoms, 60 k-points, spin-polarised) on 4 vCPUs (Intel Xeon), summing to 6.1 min.", "r²SCAN+U single point, 8 runs (24 atoms, spin-polarised, light settings): from 8 s (30 k-points) to 28 s (36 k-points) on 16 vCPUs, summing to 2.5 min.", "r²SCAN+U relaxation (12 atoms, 64 k-points, spin-polarised, 6 steps): 87 s on 4 vCPUs (Intel Xeon).", "r²SCAN+U relaxation, 4 runs (spin-polarised): from 10 s (12 atoms, 60 k-points, 3 steps) to 1.9 min (24 atoms, 112 k-points, 4 steps) on 16 vCPUs, summing to 3.1 min.", "r²SCAN+U single point with band energies, 2 runs (24 atoms, 112 k-points, spin-polarised): 68 s (bands at 60 k-points) and 2.2 min (bands at 107 k-points) on 16 vCPUs.", "Together these used 3.7 vCPU-hours."]}}